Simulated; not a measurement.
{"formula": "CsScP2Se3S4", "space_group": "C2", "property": "relaxed structure and formation energy", "method": {"name": "r²SCAN+rVV10", "program": "dft"}, "notes": ["A learned potential took the relaxation's first steps, and DFT finished it. No distortion of lower symmetry was looked for, except any that an order of spins or orbitals brings, so the crystal may be unstable against one.", "The hull is built from a list of measured and predicted phases of these elements, in the same method. Most of those were relaxed by a learned potential and then loosely by DFT, which in a few left the potential's cell as it was.", "In our tests the cohesive energies of 22 transition metals missed by 0.4 eV per atom on average, and a compound carries its elements' errors in proportion.", "A label such as Se1 counts that element's sites, in the structure's order.", "Our list of phases has no other structure of this formula, so none was compared.", "The gap in r²SCAN+rVV10 is typically 20 to 30% too narrow, by our tests."], "structure": {"cell": {"a": 8.936, "b": 10.033, "c": 6.78, "beta": 96.24}, "sites": [["Cs", "2a", 0, 0, 0], ["Sc", "2b", 0, 0.6297, 0.5], ["P", "4c", 0.1977, 0.2693, 0.5907], ["Se", "2b", 0, 0.1268, 0.5], ["Se", "4c", 0.1196, 0.4377, 0.7532], ["S", "4c", 0.1686, 0.6538, 0.2172], ["S", "4c", 0.1953, 0.803, 0.6517]], "relaxed_in": "r²SCAN+rVV10", "before_relaxation": {"source": "a calculated one from the Open Quantum Materials Database", "space_group": "C2", "cell": {"a": 9.053, "b": 10.24, "c": 7.118, "beta": 97.42}, "sites": [["Cs", "2a", 0, 0, 0], ["Sc", "2b", 0, 0.5961, 0.5], ["P", "4c", 0.2021, 0.2365, 0.5831], ["Se", "2b", 0, 0.0985, 0.5], ["Se", "4c", 0.1316, 0.4061, 0.7388], ["S", "4c", 0.165, 0.6207, 0.2324], ["S", "4c", 0.1951, 0.766, 0.6503]]}}, "values": {"formation_energy_eV_per_atom": -0.922, "energy_above_hull_meV_per_atom": 2, "cohesive_energy_eV_per_atom": 3.88, "band_gap_eV": 1.96, "gap_is_direct": true, "least_direct_gap_eV": 1.96, "density_g_per_cm3": 3.32, "volume_Å3_per_atom": 27.47, "magnetic_order": "none", "dimensions_of_bonding": 3, "is_polar": true, "nearest_neighbours_Å": {"P–S": 2.02, "P–Se": 2.17, "Sc–S": 2.58, "Cs–Se": 3.62}, "neighbours": {"Cs": "4 Se (2 at 3.62 and 2 at 3.68 Å) and 6 S (2 at 3.66, 2 at 3.78 and 2 at 4.00 Å) [2 more S at 4.56 Å]", "Sc": "4 S (2 at 2.58 and 2 at 2.60 Å) and 2 Se at 2.72 Å [ScS₄Se₂ octahedron, angles 79 to 108°]", "P": "2 S at 2.02 and 2.03 Å and 2 Se at 2.17 and 2.30 Å", "Se1": "2 P at 2.30 Å (103° apart) and 2 Cs at 3.62 Å", "Se2": "1 P at 2.17 Å, 1 Sc at 2.72 Å (P–Se–Sc 111°) and 1 Cs at 3.68 Å", "S1": "1 P at 2.03 Å, 1 Sc at 2.58 Å (P–S–Sc 86°) and 2 Cs at 3.78 and 4.00 Å", "S2": "1 P at 2.02 Å, 1 Sc at 2.60 Å (P–S–Sc 86°) and 1 Cs at 3.66 Å"}, "shortest_distances_of_other_pairs_Å": {"Cs–P": 4.33}, "lowest_mixture_of_other_formulas": [{"formula": "CsScP2S7", "space_group": "C2", "share_of_atoms": 0.571, "formation_energy_eV_per_atom": -1.016, "structure_is_from": "OQMD"}, {"formula": "CsScP2Se7", "space_group": "C2", "share_of_atoms": 0.429, "formation_energy_eV_per_atom": -0.802, "structure_is_from": "OQMD"}], "energy_above_that_mixture_meV_per_atom": 2}, "notes_on_the_results": {"notes": ["Through its 2 Se and 4 S, Sc shares edges with 2 P, and corners with 2 P. Through its 2 Se and 2 S, P shares an edge with 1 Sc, and corners with 1 Sc and 1 P (P–Se–P 103°). That count leaves out Cs.", "The formation energy is relative to bcc Cs, hcp Sc (ferromagnetic in r²SCAN+rVV10, unlike the real metal; the moments lower that metal by about 40 meV per Sc atom), black P (measured enthalpies usually start from red P or else from white P, which lies higher), trigonal Se and orthorhombic S₈.", "No moments survive from a start with parallel spins.", "The band gap is direct, at Γ."], "on_the_method": {"known_error": "On compounds with a large volume per atom in our tests, it missed measured formation enthalpies by 0.06 eV per atom and volumes by 1.7% on average. Its competing phases and elements may have used any of our builds. Put on one zero, their energies agreed within 0.13 meV per atom in nine of ten, but about one magnetic run in fifty ended in another state."}}, "run_times": {"relaxation_and_ground_state": ["The learned potential PET-MAD, first guess at the structure, which DFT may not use (11 atoms): 17 s on 4 vCPUs (Intel Xeon).", "r²SCAN+rVV10 single point (11 atoms, 32 k-points, spin-polarised): 29 s on 4 vCPUs (Intel Xeon).", "r²SCAN+rVV10 single point (11 atoms, 144 k-points): 5 s on 16 vCPUs (AMD EPYC).", "r²SCAN+rVV10 relaxation (11 atoms, 32 k-points, 9 steps): 8 s on 16 vCPUs (AMD EPYC).", "r²SCAN+rVV10 single point with band energies (11 atoms, 36 k-points, bands at 72 k-points): 18 s on 16 vCPUs (Intel Xeon).", "r²SCAN+rVV10 single point with band energies (11 atoms, 36 k-points, bands at 5 k-points): 17 s on 4 vCPUs (Intel Xeon).", "Together these used 12 vCPU-minutes."]}}